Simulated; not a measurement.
{"formula": "Cd(OH)2", "space_group": "Cm", "property": "elastic stiffness", "method": {"name": "r²SCAN, from the stresses under strains of about 1% with the atoms relaxed, at 0 K", "program": "dft", "known_error": "In our tests of r²SCAN on semiconductors and insulators without moments, the bulk modulus was typically 6% from the measured one (167 crystals), and the shear modulus 4%, mostly too high (57)."}, "notes": ["The constants are the independent ones, in Voigt's notation, with x along a and y in the plane of a and b.", "The first three moduli are a polycrystal's, as Hill's means of Reuss's and Voigt's bounds, and they give the sound speeds and the Debye temperature. The hydrostatic bulk modulus is a single crystal's, in the limit of zero pressure. The minimum conductivity is Cahill's estimate of what vibrations alone would carry in the same solid fully disordered, at high temperature, and isn't the crystal's.", "An elastically stable crystal can still have unstable vibrations.", "The remaining notes are on the crystal's structure and ground state.", "The gap of an oxide of Zn, Cd, In or tetravalent Sn in r²SCAN is often half the real one."], "caution": "The crystal's structure or ground state is in some doubt; see the notes after the results.", "values": {"bulk_modulus_GPa": 63.7, "shear_modulus_GPa": 20.9, "young_modulus_GPa": 56.4, "poisson_ratio": 0.35, "elastically_stable": true, "elastic_constants_GPa": {"C11": 86.9, "C12": 54.9, "C13": 55.9, "C22": 93.6, "C23": 44.2, "C33": 85.7, "C44": 22.2, "C55": 28.9, "C66": 23.3, "C15": 4.5, "C25": 1.2, "C35": -12.3, "C46": 0.8}, "density_g_per_cm3": 4.87, "hydrostatic_bulk_modulus_GPa": 63.3, "bulk_modulus_bounds_GPa": [63.3, 64.0], "shear_modulus_bounds_GPa": [19.4, 22.3], "universal_anisotropy_index": 0.74, "bulk_over_shear_modulus": 3.05, "young_moduli_along_x_y_z_GPa": [37.2, 57.3, 40.6], "linear_compressibilities_along_x_y_z_per_TPa": [3.64, 5.27, 6.89], "longitudinal_sound_speed_km_per_s": 4.33, "transverse_sound_speed_km_per_s": 2.07, "mean_sound_speed_km_per_s": 2.33, "debye_temperature_K": 322, "minimum_lattice_thermal_conductivity_W_per_m_K": 1.0}, "measured": ["Measured on Cd(HO)2 (P-3m1): bulk modulus 37.6 GPa (powder, 300 K, X-ray diffraction in a diamond anvil cell).", "Measured: density 4814 kg/m³ (γ, 293 K).", "Measured: density 4.81 g/cm³ (γ, monoclinic Im, powder, directly measured density, not X-ray)."], "structure": {"cell": {"a": 6.721, "b": 10.226, "c": 3.428, "beta": 122.06}, "sites": [["Cd", "4b", 0, 0.1529, 0], ["O", "2a", 0.1119, 0, 0.6022], ["O", "2a", 0.688, 0, 0.6288], ["O", "4b", 0.3821, 0.2194, 0.3792], ["H", "2a", 0.2813, 0, 0.7776], ["H", "2a", 0.6747, 0, 0.3335], ["H", "4b", 0.4813, 0.141, 0.4766]], "relaxed_in": "r²SCAN", "starting_structure": "a calculated one from the Materials Project"}, "ground_state": {"method": "r²SCAN", "program": "dft", "energy_above_hull_meV_per_atom": 0, "magnetic_order": "none"}, "notes_on_the_results": {"notes": ["The remaining notes are on the crystal's structure and ground state.", "The crystal's relaxation moved far from the starting structure."]}, "run_times": {"this_property": ["r²SCAN relaxation in a fixed cell for the elastic constants, 9 runs (10 atoms, 192 k-points): from 6 s (1 step) to 14 s (5 steps) on 16 vCPUs (AMD EPYC), summing to 99 s."]}}